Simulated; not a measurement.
{"formula": "Rb2Te5", "space_group": "C2/m", "property": "spin–orbit splittings at the band edges", "method": {"name": "r²SCAN with spin–orbit coupling", "program": "dft", "known_error": "In our tests on 11 semiconductors with no atom heavier than tellurium, r²SCAN's split-off energies were typically 5% under the measured ones (in Carrier and Wei, arXiv:cond-mat/0403409), while its gaps are usually too narrow, and its spin splittings have had only one test against measurement (Sakano et al., arXiv:1205.3005)."}, "notes": ["The bands, and so the gap, were made self-consistent with spin–orbit coupling, with no atom moved.", "The crystal has an inversion, which with time reversal keeps every level twofold, so no band's spins are split.", "Coordinates of k are in the reciprocal axes of the conventional cell."], "caution": "The crystal's structure or ground state is in some doubt; see the notes after the results.", "structure": {"cell": {"a": 11.611, "b": 9.1, "c": 5.776, "beta": 116.96}, "sites": [["Rb", "4i", 0.3169, 0, 0.6438], ["Te", "2a", 0, 0, 0], ["Te", "8j", 0.093, 0.2415, 0.7596]], "relaxed_in": "r²SCAN+rVV10", "starting_structure": "a calculated one from the Materials Project"}, "values": {"r²SCAN_gap_without_the_coupling_eV": 0.5, "r²SCAN_gap_with_the_coupling_eV": 0.44, "valence_top_at": "Γ", "conduction_bottom_at": "near k = (1, 0.43, −0.5)", "valence_spin_splitting_meV": 0, "valence_spin_splitting_coefficient_α_eV_Å": 0, "conduction_spin_splitting_meV": 0, "conduction_spin_splitting_coefficient_α_eV_Å": 0}, "ground_state": {"method": "r²SCAN+rVV10", "program": "dft", "energy_above_hull_meV_per_atom": 0, "magnetic_order": "none"}, "notes_on_the_results": {"notes": ["Without the coupling, neither edge is a threefold level that lies clear of the other bands, so no split-off energy is given.", "The remaining notes are on the crystal's structure and ground state.", "In r²SCAN+rVV10, a gap as narrow as this crystal's is often half the real one, or less."]}, "run_times": {"this_property": ["r²SCAN single point, 2 runs (7 atoms): 8 s (36 k-points) and 20 s (147 k-points) on 4 vCPUs (Intel Xeon).", "r²SCAN single point with band energies (7 atoms, 105 k-points, bands at 173 k-points): 17 s on 16 vCPUs (AMD EPYC).", "r²SCAN single point with band energies, 2 runs (7 atoms, 105 k-points): 20 s (bands at 16 k-points) and 25 s (bands at 44 k-points) on 4 vCPUs.", "r²SCAN+SOC single point with band energies (7 atoms, 72 k-points, with a search for the band edges): 3.3 min on 16 vCPUs (AMD EPYC).", "Together these used 62 vCPU-minutes."]}}